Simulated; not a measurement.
{"formula": "BaTbMn2O6", "space_group": "P2_1/c", "property": "relaxed structure and formation energy", "method": {"name": "r²SCAN+U (U = 1.7 eV on Mn)", "program": "our DFT code", "known_error": "On oxides and halides with a U in our tests, it missed measured formation enthalpies by 0.03 eV per atom and volumes by 1% on average. Its competing phases and elements may have used any of our builds. Put on one zero, their energies agreed within 0.13 meV per atom in nine of ten, but about one magnetic run in fifty ended in another state."}, "notes": ["The hull is built from a list of measured and predicted phases of these elements, in the same method. Most of those were relaxed by a learned potential and then loosely by DFT, which in a few left the potential's cell as it was.", "The energies of the metals with a U, and of O₂, F₂ and Cl₂, each have a shift that is fitted to measured formation enthalpies.", "The states at the Fermi level are averaged over about 0.1 eV.", "A label such as Mn1 counts that element's sites, in the structure's order.", "The formation energy is relative to bcc Ba, hcp Tb (taken without spin, though weak 5d moments would lower that metal by about 20 meV per atom in r²SCAN with 4f frozen), Mn's fitted energy and O₂'s fitted energy.", "Tb is calculated as trivalent, with its 4f electrons held in the core, so their moment and levels are left out. Its PAW file is pslibrary's, regenerated with an added f projector that was set by agreement with VASP.", "Holding 4f in the core leaves false steps in formation energy from one lanthanide to the next. In our tests against measurement, and relative to La₂O₃, the sesquioxides in plain r²SCAN are bound too weakly by 0.4 eV for each Pr, 0.25 for Nd and 0.1 for Sm, and too strongly by up to 0.1 for Tb to Er and 0.2 for Tm. Gd's and Lu's, with 4f in the valence, are 0.15 and 0.2 too weak on that scale. The steps are smaller in alloys. The energy above the hull mostly cancels these steps. A frozen 4f shell overstates the lanthanides' contraction.", "r²SCAN+U can choose the wrong magnetic order, or give one to a crystal that really has none."], "caution": "Some of these results are doubtful; see the notes after them.", "structure": {"cell": {"a": 7.714, "b": 10.994, "c": 5.489, "beta": 90.41}, "sites": [["Ba", "4e", 0.0056, 0.1237, 0.2468], ["Tb", "4e", 0.4923, 0.6177, 0.236], ["Mn", "4e", 0.2574, 0.6244, 0.7522], ["Mn", "4e", 0.2583, 0.1256, 0.7458], ["O", "4e", 0.0001, 0.1343, 0.7558], ["O", "4e", 0.2461, 0.5149, 0.0285], ["O", "4e", 0.2794, 0.0131, 0.0235], ["O", "4e", 0.2944, 0.2394, 0.4626], ["O", "4e", 0.2971, 0.7349, 0.484], ["O", "4e", 0.4998, 0.5975, 0.7978]], "relaxed_in": "r²SCAN+U (U = 1.7 eV on Mn)", "before_relaxation": {"source": "a calculated one from the Materials Project", "space_group": "P-1", "cell": {"a": 5.583, "b": 7.79, "c": 11.144, "alpha": 90, "beta": 89.9, "gamma": 90}, "sites": [["Ba", "2i", 0.2471, 0.4979, 0.1256], ["Ba", "2i", 0.2477, 0.4982, 0.6251], ["Tb", "2i", 0.2299, 0.9967, 0.6294], ["Tb", "2i", 0.2783, 0.9956, 0.121], ["Mn", "2i", 0.2494, 0.2399, 0.375], ["Mn", "2i", 0.2493, 0.7543, 0.876], ["Mn", "2i", 0.2511, 0.2447, 0.8762], ["Mn", "2i", 0.251, 0.7585, 0.3754], ["O", "2i", 0.0074, 0.2188, 0.0013], ["O", "2i", 0.0081, 0.7702, 0.5024], ["O", "2i", 0.0157, 0.2237, 0.7535], ["O", "2i", 0.0178, 0.7751, 0.751], ["O", "2i", 0.1957, 0.9994, 0.366], ["O", "2i", 0.2549, 0.4998, 0.8729], ["O", "2i", 0.2626, 0.4996, 0.3758], ["O", "2i", 0.2903, 0.9996, 0.8903], ["O", "2i", 0.4914, 0.2104, 0.2502], ["O", "2i", 0.4907, 0.7627, 0.0032], ["O", "2i", 0.4933, 0.1982, 0.4995], ["O", "2i", 0.4929, 0.789, 0.2506]]}}, "values": {"formation_energy_eV_per_atom": -2.748, "energy_above_hull_meV_per_atom": 51, "band_gap_eV": 0.0, "states_at_fermi_level_per_eV_per_atom": 0.12, "unenhanced_sommerfeld_coefficient_mJ_per_K2_per_mol_of_atoms": 0.28, "density_g_per_cm3": 7.16, "volume_Å3_per_atom": 11.64, "magnetic_order_without_4f_moments": "ferromagnetic", "kind_of_order_is_decided_in_this_method": true, "net_moment_without_4f_moments_μB_per_formula_unit": 7.0, "dimensions_of_bonding": 3, "is_polar": false, "nearest_neighbours_Å": {"Mn–O": 1.91, "Tb–O": 2.37, "Ba–O": 2.6}, "neighbours": {"Ba": "12 O at 2.60 to 3.18 Å [BaO₁₂ cuboctahedron]", "Tb": "10 O at 2.37 to 2.89 Å [2 more O at 3.09 to 3.15 Å]", "Mn1 and Mn2": "6 O at 1.91 to 2.02 Å [MnO₆ octahedron, angles 81 to 98°]", "O1": "2 Mn at 1.99 and 2.00 Å (173° apart) and 4 Ba at 2.66 to 2.84 Å", "O2 and O4": "2 Mn at 1.92 to 2.02 Å (159 to 165° apart), 2 Tb (1 at 2.39 to 2.48 and 1 at 2.81 to 2.89 Å) and 2 Ba at 2.60 to 3.12 Å", "O3 and O5": "2 Mn at 1.94 to 2.02 Å (159 to 165° apart), 2 Tb at 2.41 to 2.70 Å and 2 Ba at 2.73 to 3.18 Å", "O6": "2 Mn at 1.91 Å (156° apart) and 2 Tb at 2.37 and 2.42 Å"}, "shortest_distances_of_other_pairs_Å": {"Tb–Mn": 3.2, "Ba–Mn": 3.35, "Tb–Tb": 3.67, "Mn–Mn": 3.74, "Ba–Ba": 3.84, "Ba–Tb": 3.84}, "lowest_mixture_of_other_formulas": [{"formula": "BaMnO3", "space_group": "P6_3mc", "share_of_atoms": 0.5, "formation_energy_eV_per_atom": -2.539, "structure_is_from": "the Materials Project"}, {"formula": "TbMnO3", "space_group": "Pnma", "share_of_atoms": 0.5, "formation_energy_eV_per_atom": -3.059, "structure_is_from": "the Materials Project"}], "energy_above_that_mixture_meV_per_atom": 51}, "notes_on_the_results": {"notes": ["DFT reaches this structure both by itself and after a learned potential has taken the relaxation's first steps. No distortion of lower symmetry was looked for, except any that an order of spins or orbitals brings, so the crystal may be unstable against one.", "The crystal's relaxation began in space group P-1 with 40 atoms in the primitive cell, and ended within 0.03 Å of the higher symmetry of space group P2_1/c.", "Through its 12 O, Ba shares faces with 4 Ba, 2 Tb and 8 Mn, and corners with 4 Ba and 8 Tb. Through its 10 O, Tb shares faces with 2 Ba, 1 Tb and 4 Mn, edges with 3 Tb and 4 Mn, and corners with 8 Ba. Through its 6 O, each Mn shares faces with 4 Ba and 2 Tb, edges with 2 Tb, and corners with 6 Mn (Mn–O–Mn 156 to 173°).", "Another structure of this formula, one from the Materials Project in space group Cmmm, is level with the crystal, and has nearly the same volume.", "The gap depends on the magnetic order: on the k-points of the final runs in r²SCAN+U, an order with opposed spins at +16.9 meV per Mn has a gap of about 0.4 eV, where the given order has none.", "Occupations of the d shells' natural orbitals, out of 1 for each spin, with U = 1.7 eV on Mn: Mn2, majority 1.00, 0.99 × 2, 0.69, 0.60 and minority 0.24, 0.22, 0.10 × 2, 0.09; Mn1, majority 1.00, 0.99 × 2, 0.70, 0.60 and minority 0.24, 0.22, 0.10, 0.09 × 2.", "The electrons with a U may settle in several states, and this is the lowest that a search found in this cell.", "The crystal comes out as a metal with its U, which suits insulators: a U favours moments, and an order of charges or orbitals that would open a gap can be missed."]}, "run_times": {"relaxation_and_ground_state": ["The learned potential PET-OMat, first guess at the structure, which DFT may not use (40 atoms): 15 s on 4 vCPUs (AMD EPYC).", "Our DFT code, r²SCAN+U single point, 39 runs (spin-polarised): from 8 s (40 atoms, 12 k-points, light settings) to 4.2 min (80 atoms, 36 k-points, light settings) on 16 vCPUs, summing to 53 min.", "Our DFT code, r²SCAN+U search for the lowest filling of the orbitals, 4 runs (40 atoms, 6 k-points, spin-polarised, light settings): 70 s to 2.4 min each on 4 vCPUs (Intel Xeon), summing to 7.8 min.", "Our DFT code, r²SCAN+U relaxation, 11 runs (spin-polarised): from 97 s (40 atoms, 32 k-points, 6 steps) to 16 min (40 atoms, 96 k-points, 10 steps) on 16 vCPUs, summing to 84 min.", "Our DFT code, r²SCAN+U single point with band energies, 2 runs (40 atoms, 216 k-points, spin-polarised): 4.0 min (bands at 22 k-points) and 5.0 min (bands at 250 k-points) on 16 vCPUs (Intel Xeon).", "Together these used 39 vCPU-hours."]}}